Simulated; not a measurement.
{"formula": "GaSb", "space_group": "F-43m", "property": "relaxed structure and ground state", "method": {"name": "HSEsol", "program": "dft", "in_general": "The crystal is relaxed with density functional theory in a plane-wave PAW code, using HSEsol, a hybrid of PBEsol with a quarter of exact exchange at short range, with spin. DFT starts from a learned potential's guess (PET-MAD or PET-OMat) where that lies near the starting structure, and from the starting structure too where the guess goes far. A few collinear magnetic orders are tried wherever a moment survives, and the relaxation keeps the starting symmetry unless such an order lowers it. All this is at 0 K, for perfectly ordered crystals, without zero-point energy, spin–orbit coupling, a Hubbard U or long-range dispersion forces. Here r²SCAN relaxes each crystal first and searches its magnetic orders. HSEsol then relaxes it again on a coarser k-mesh, and its energy is corrected to the usual mesh by the change that r²SCAN shows between the two. In HSE06, where we tested it, that leaves an error of about 2 meV per atom in an insulator, and up to 20 in a metal. Where both functionals give a crystal no moments and a gap of over 0.15 eV, and r²SCAN shows that the coarser mesh displaces its structure, that is corrected in the same way.", "caveats": ["HSEsol keeps HSE06's screening length, which HSE06's authors chose partly by its agreement with 13 solids' measured band gaps, and this crystal may have been among them."]}, "structure": {"cell": {"a": 6.079}, "sites": [["Ga", "4a", 0, 0, 0], ["Sb", "4c", 0.25, 0.25, 0.25]], "relaxed_in": "HSEsol", "starting_structure": "a calculated one from the Materials Project", "before_relaxation": {"space_group": "F-43m", "cell": {"a": 6.137}, "sites": [["Ga", "4a", 0, 0, 0], ["Sb", "4c", 0.25, 0.25, 0.25]]}}, "values": {"volume_Å3_per_atom": 28.08, "density_g_per_cm3": 5.66, "formation_energy_eV_per_atom": -0.228, "band_gap_eV": 0.89, "least_direct_gap_eV": 0.89, "magnetic_order": "none"}, "notes_on_the_results": {"notes": ["Relaxed GaSb: space group F-43m, 2 atoms in the primitive cell, 28.08 Å³ per atom, 5.66 g/cm³", "Neighbours: Ga has 4 Sb at 2.63 Å [tetrahedron]. Sb has 4 Ga at 2.63 Å [tetrahedron].", "Formation energy: −0.228 eV per atom, from α-Ga (space group Cmce) and rhombohedral Sb (space group R-3m).", "Magnetism: no moments.", "r²SCAN had relaxed the crystal to 28.81 Å³ per atom.", "Band gap (HSEsol): 0.89 eV, direct, at Γ. On this structure r²SCAN's gap is 0.61 eV, and direct."]}, "run_times": {"this_calculation": ["r²SCAN single point, 4 runs (2 atoms): from 1 s (5×5×5 k-mesh) to 10 s (6×6×6 k-mesh, spin-polarised) on 4 vCPUs (Intel Xeon), summing to 18 s.", "r²SCAN relaxation (2 atoms, 7×7×7 k-mesh, 4 steps): 8 s on 4 vCPUs (Intel Xeon).", "HSEsol relaxation (2 atoms, 5×5×5 k-mesh, 4 steps): 37 s on 16 vCPUs (Intel Xeon).", "r²SCAN single point with band energies, 2 runs (2 atoms, 7×7×7 k-mesh): 1 s (bands at 9 k-points) and 4 s (bands at 83 k-points) on 4 vCPUs (Intel Xeon).", "HSEsol single point with band energies (2 atoms, 7×7×7 k-mesh, bands at 3 k-points): 11 s on 16 vCPUs (Intel Xeon).", "Together these used 15 vCPU-minutes."]}}